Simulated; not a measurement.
{"formula": "RbCuCl3", "space_group": "C2/c", "property": "relaxed structure and formation energy", "method": {"name": "r²SCAN+rVV10", "program": "dft", "known_error": "On compounds with a large volume per atom in our tests, it missed measured formation enthalpies by 0.06 eV per atom and volumes by 1.7% on average. Its competing phases and elements may have used any of our builds. Put on one zero, their energies agreed within 0.13 meV per atom in nine of ten, but about one magnetic run in fifty ended in another state."}, "notes": ["A learned potential took the relaxation's first steps, and DFT finished it. No distortion of lower symmetry was looked for, except any that an order of spins or orbitals brings, so the crystal may be unstable against one.", "In our tests the cohesive energies of 22 transition metals missed by 0.4 eV per atom on average, and a compound carries its elements' errors in proportion.", "A label such as Cu1 counts that element's sites, in the structure's order.", "The formation energy is relative to bcc Rb, fcc Cu and Cl₂ molecules.", "A real form can lie above another if it is made at high pressure or temperature. DFT can also misrank two forms, as r²SCAN puts rutile above anatase, and hcp Co above bcc.", "Its gap is called direct or indirect in the zone of the magnetic cell, which is twice as large as the crystal's primitive cell and folds its bands.", "Without a U, the gap in r²SCAN+rVV10 of a compound with moments on an open d shell can be several times too narrow.", "r²SCAN+rVV10 can choose the wrong magnetic order, or give one to a crystal that really has none."], "values": {"formation_energy_eV_per_atom": -1.436, "energy_above_hull_meV_per_atom": 15, "cohesive_energy_eV_per_atom": 3.22, "band_gap_eV": 0.93, "gap_is_direct": false, "least_direct_gap_eV": 0.95, "density_g_per_cm3": 3.43, "volume_Å3_per_atom": 24.71, "magnetic_order": "antiferromagnetic", "kind_of_order_is_decided_in_this_method": true, "net_moment_μB_per_formula_unit": 0.0, "dimensions_of_bonding": 3, "is_polar": false, "nearest_neighbours_Å": {"Cu–Cl": 2.29, "Rb–Cl": 3.35}, "neighbours": {"Rb": "12 Cl at 3.35 to 4.03 Å [RbCl₁₂ anticuboctahedron]", "Cu1": "6 Cl (2 at 2.29, 2 at 2.34 and 2 at 2.75 Å) [CuCl₆ octahedron, uneven bonds, angles 80 to 100°]", "Cu2": "6 Cl (2 at 2.29, 2 at 2.34 and 2 at 2.71 Å) [CuCl₆ octahedron, uneven bonds, angles 80 to 96°]", "Cl1": "2 Cu at 2.34 Å (81° apart) and 4 Rb (2 at 3.45, 1 at 3.59 and 1 at 4.03 Å)", "Cl2": "2 Cu at 2.29 and 2.75 Å (73° apart) and 4 Rb at 3.38 to 3.69 Å", "Cl3": "2 Cu at 2.29 and 2.71 Å (74° apart) and 4 Rb (3 at 3.35 to 3.46 and 1 at 3.94 Å)"}, "shortest_distances_of_other_pairs_Å": {"Cu–Cu": 3.04}, "lowest_mixture_of_other_formulas": [{"formula": "Rb3Cu2Cl7", "space_group": "Ccce", "share_of_atoms": 0.8, "formation_energy_eV_per_atom": -1.595, "structure_is_from": "the Materials Project"}, {"formula": "CuCl2", "space_group": "C2/m", "share_of_atoms": 0.2, "formation_energy_eV_per_atom": -0.804, "structure_is_from": "the Materials Project"}], "energy_above_that_mixture_meV_per_atom": 1}, "measured": ["Measured on RbCuCl3 (Pbcn): volume 25.63 Å³/atom (diffraction)."], "structure": {"cell": {"a": 11.945, "b": 6.84, "c": 12.099, "beta": 90.53}, "sites": [["Rb", "8f", 0.1669, 0.4795, 0.3733], ["Cu", "4a", 0, 0, 0], ["Cu", "4e", 0, 0.9571, 0.25], ["Cl", "8f", 0.0745, 0.2025, 0.1377], ["Cl", "8f", 0.0847, 0.2764, 0.6434], ["Cl", "8f", 0.1645, 0.0181, 0.9052]], "relaxed_in": "r²SCAN+rVV10", "before_relaxation": {"source": "a calculated one from the Materials Project", "space_group": "C2/c", "cell": {"a": 12.214, "b": 6.993, "c": 12.565, "beta": 90.62}, "sites": [["Rb", "8f", 0.1665, 0.4818, 0.3748], ["Cu", "4a", 0, 0, 0], ["Cu", "4e", 0, 0.955, 0.25], ["Cl", "8f", 0.0711, 0.1941, 0.1377], ["Cl", "8f", 0.0867, 0.2747, 0.6504], ["Cl", "8f", 0.1628, 0.0159, 0.9111]]}}, "notes_on_the_results": {"notes": ["The hull is built from a list of measured and predicted phases of these elements, in the same method. Most of those were relaxed by a learned potential and then loosely by DFT, which in a few left the potential's cell as it was. Where a further search of such a phase's structure and magnetic order ended lower and lowers the hull, that result counts.", "Through its 6 Cl, each Cu shares faces with 2 Cu. That count leaves out Rb.", "The crystal lies 15 meV per atom above another structure of this formula, one from the Materials Project in space group I4/mcm. That structure has a formation energy of −1.451 eV per atom and 23.5 Å³ per atom, and is listed with 10 atoms in its primitive cell. On its own mesh of k-points, that structure's gap is 0.3 eV in r²SCAN+rVV10 (a full calculation may find another magnetic order, and a gap that differs by about 1 eV).", "The relaxed crystal is itself among the listed phases, one from the Materials Project, and the Materials Project or the COD lists a sample in its space group."]}, "run_times": {"relaxation_and_ground_state": ["The learned potential PET-MAD, first guess at the structure, which DFT may not use (20 atoms): 19 s on 4 vCPUs (AMD EPYC).", "r²SCAN+rVV10 single point, 18 runs: from 7 s (20 atoms, 50 k-points, light settings) to 67 s (40 atoms, 54 k-points, spin-polarised) on 16 vCPUs (AMD EPYC), summing to 7.0 min.", "r²SCAN+rVV10 relaxation (20 atoms, 50 k-points, spin-polarised, 6 steps): 26 s on 16 vCPUs (AMD EPYC).", "r²SCAN+rVV10 single point with band energies, 2 runs (40 atoms, 54 k-points, spin-polarised): 87 s (bands at 31 k-points) and 2.0 min (bands at 69 k-points) on 16 vCPUs (AMD EPYC).", "Together these used 2.9 vCPU-hours."]}}